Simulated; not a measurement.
{"material": "P-3m1 PtSe₂(0001) on Pm-3n W(111)", "family": "joints between two conductors", "design": {"substrate": "W Pm-3n", "film": "PtSe2", "fit": 1}, "method": "One abrupt interface between two stoichiometric slabs in vacuum, at 0 K, with the film strained to the substrate. Indices are on the axes of each space group's standard setting. Each crystal was relaxed beforehand in r²SCAN+rVV10 in VASP. The learned potential PET-MAD ranked its faces and endings, and with D3 chose the arrangement, and but for magnetic metals and some other magnets set the film's thinning and inner displacements and each slab's far face, which DFT holds as they are. r²SCAN+rVV10 in our DFT code (PAW, 480 eV, dipole correction) relaxed up to 6 Å on each side of the interface, and the same atoms of each slab alone, for up to three pairs of endings. The values are those of the pair with the highest work of separation less the cost of its two cuts, which is the potential's less what the bare slabs gain in DFT.", "check_against_measurements": {"summary": "The works were compared with published values for 30 pairs. The 6 pairs of solid elements, whose values rest on estimated surface energies, were 0.27 J/m² off (root mean square), but the 24 of a metal on a carbide, nitride or boride, mostly measured as liquid drops and then raised by 28% (the median by which the solid metals' calculated surface energies exceed their liquids' measured surface tensions), were 1.3 J/m² too high on average, and their differences hardly beat predicting none (1.15 against 1.26 J/m²). The work functions of 41 faces, nearly all of elements, were 0.31 eV off, and 0.11 eV too low on average. Works between other compounds, and the distance, are unchecked. About a fifth of the library was added after this comparison: most of its magnets, ordered alloys and semimetals, every crystal of over 24 atoms, and those with Pr, Nd or a noble gas.", "properties": {"work of separation": {"bar": "missed, with an error in a change of 1.18 J/m², against a bar of 0.45 and 1.44 for predicting no change", "least_change_taken_as_resolved": "1.45 J/m²"}, "contact potential": {"bar": "missed, with an error in a change of 0.41 eV, against a bar of 0.30 and 0.82 for predicting no change", "least_change_taken_as_resolved": "0.45 eV"}}}, "warnings": ["Nothing tests how far the two crystals would react in time, or whether this interface could be grown. Other faces, endings or oxygen contents can give very different values."], "caution": "Some of these results are doubtful; see the notes after them.", "substrate": {"formula": "W", "space_group": "Pm-3n", "lattice_lengths_A": [5.037, 5.037, 5.037], "face": "(111)", "cells_in_the_ending": 1, "outer_planes_before_relaxing": "W₃, W at 0.7 Å, W₃ at 1.5 Å, W at 2.2 Å", "bare_work_function_eV": 4.49}, "film": {"formula": "PtSe2", "space_group": "P-3m1", "lattice_lengths_A": [3.73, 3.73, 5.346], "face": "(0001)", "cells_in_the_ending": 1, "outer_planes_before_relaxing": "Se, Pt at 1.3 Å, Se at 2.6 Å", "on_the_relaxed_bare_face": "each element's outermost atom lies at a depth of 0.0 Å for Se and 1.4 Å for Pt", "note": "The lattice lengths are the unstrained crystal's, and the bare levels the strained film's.", "bare_work_function_eV": 4.99}, "fit": "4 cells of PtSe₂(0001) on 1 of W(111), with [1-210] along [10-1], in 43.9 Å² and 68 atoms; the film is strained by −4.5% and −4.5% in the plane and +7.2% along its normal", "values": {"work_of_separation_J_per_m2": 2.66, "shortest_distance_across_A": 2.54, "contact_potential_eV": 0.5}, "standard_errors": {"work_of_separation_J_per_m2": 0.03, "contact_potential_eV": 0.34, "shortest_distance_across_A": 0.04}, "definitions": {"work_of_separation_J_per_m2": "The energy to part the interface into two relaxed slabs, with the film still strained.", "shortest_distance_across_A": "The shortest distance between an atom of the substrate and one of the film.", "contact_potential_eV": "The film's work function less the substrate's, on the bare faces that join.", "standard_errors": "Rough allowances for tied endings, a field in a slab, charge in r²SCAN's bands or a semimetal's gap on the k-mesh. They aren't statistical, and leave out the method's own error."}, "search": ["the learned potential PET-MAD, with D3's dispersion, relaxed 32 placings of 2 pairs of endings, and has a work of separation of 2.59 J/m² for this one", "W ends, before relaxing and in one cell of its face, in W₃, W at 0.7 Å, W₃ at 1.5 Å, W at 2.2 Å", "PtSe₂ ends, before relaxing and in one cell of its face, in Se, Pt at 1.3 Å, Se at 2.6 Å"], "other_endings": ["in the same DFT with W ending in W, W₃ at 0.7 Å, W at 1.5 Å, W₃ at 2.2 Å, which ranks 0.06 J/m² behind: contact potential +0.63 eV and work of separation 2.59 J/m², with a bare work function of 4.36 eV for W and Se–W nearest across (its joined cell's furthest atom, of Se, moved 1.19 Å; less sure, for the start of a reaction or of mixing)", "another pair of endings ties with the first, in this ranking or in the potential's alone, so its values could have come first"], "bonding": "shortest distance across 2.54 Å (Se–W, the film's atom first); contacts within 1.17 times their covalent radii and 0.7 Å of both atoms' shortest: Se–W 34.1 per nm² at 2.54–2.82 Å, Pt–W 2.3 per nm² at 3.22 Å", "structure": {"cell_A": [[7.123, 0.0, 0.0], [-3.562, 6.169, 0.0], [0.0, 0.0, 40.32]], "symbols": "W W W W W W W W W W W W W W W W W W W W W W W W W W W W W W W W Se Pt Se Se Pt Se Se Pt Se Se Pt Se Se Pt Se Se Pt Se Se Pt Se Se Pt Se Se Pt Se Se Pt Se Se Pt Se Se Pt Se", "substrate_atoms": 32, "positions_from_the_learned_potential_A": [[0.0, 4.12, 6.9], [2.88, 4.62, 7.48], [1.69, 0.17, 7.49], [6.13, 1.37, 7.49], [3.57, 2.06, 8.07], [0.92, 5.61, 8.77], [-1.75, 4.15, 8.77], [0.84, 2.57, 8.77], [0.0, 0.0, 9.59], [2.7, 0.52, 10.27], [5.32, 2.08, 10.27], [2.66, 3.57, 10.27], [0.0, 4.11, 11.0], [0.89, 1.54, 11.71], [5.35, 0.0, 11.71], [4.45, 4.63, 11.71], [3.56, 2.06, 12.44], [-0.89, 2.56, 13.19], [1.79, 4.11, 13.19], [-0.9, 5.66, 13.19], [7.12, 0.0, 13.91], [4.42, 3.59, 14.61], [1.81, 2.04, 14.62], [4.45, 0.55, 14.61], [0.01, 4.11, 15.27], [2.64, 4.7, 16.13], [-1.84, 6.08, 16.08], [-0.82, 1.52, 16.12], [3.56, 2.11, 16.8], [0.6, 5.8, 17.38], [-1.64, 3.86, 17.4], [1.04, 2.74, 17.43], [3.72, 1.88, 33.42], [1.94, 2.91, 32.0], [3.72, 3.93, 30.6], [3.71, 1.87, 27.74], [1.93, 2.9, 26.33], [3.71, 3.93, 24.92], [3.68, 2.02, 21.89], [1.96, 2.91, 20.36], [3.38, 4.22, 18.7], [-1.63, 4.96, 33.42], [-3.41, 5.99, 32.0], [1.94, 0.85, 30.6], [-1.63, 4.96, 27.74], [-3.41, 5.99, 26.33], [1.93, 0.85, 24.92], [-1.99, 4.88, 22.06], [-3.42, 6.11, 20.39], [2.04, 0.74, 18.63], [0.16, 1.88, 33.42], [-1.63, 2.91, 32.0], [0.15, 3.93, 30.6], [0.15, 1.87, 27.74], [-1.63, 2.9, 26.33], [0.15, 3.93, 24.92], [0.25, 1.91, 21.83], [-1.7, 3.0, 20.48], [0.13, 4.25, 19.33], [1.94, 4.96, 33.42], [0.16, 5.99, 32.0], [5.5, 0.85, 30.6], [1.93, 4.96, 27.74], [0.15, 5.99, 26.33], [5.49, 0.85, 24.92], [2.21, 4.94, 22.05], [0.12, 5.87, 22.28], [5.7, 1.16, 18.72]], "relaxed_positions_A": [[0.0, 4.12, 6.9], [2.88, 4.62, 7.48], [1.69, 0.17, 7.49], [6.13, 1.37, 7.49], [3.57, 2.06, 8.07], [0.92, 5.61, 8.77], [-1.75, 4.15, 8.77], [0.84, 2.57, 8.77], [0.0, 0.0, 9.59], [2.7, 0.52, 10.27], [5.32, 2.08, 10.27], [2.66, 3.57, 10.27], [0.0, 4.11, 11.0], [0.89, 1.54, 11.71], [5.35, 0.0, 11.71], [4.45, 4.63, 11.71], [3.56, 2.06, 12.45], [-0.9, 2.56, 13.17], [1.79, 4.11, 13.16], [-0.89, 5.66, 13.16], [7.12, -0.0, 13.91], [4.43, 3.59, 14.65], [1.81, 2.04, 14.65], [4.46, 0.54, 14.64], [0.0, 4.11, 15.26], [2.63, 4.69, 16.06], [-1.82, 6.1, 16.09], [-0.81, 1.54, 16.08], [3.57, 2.05, 16.91], [0.53, 5.66, 17.45], [-1.59, 3.8, 17.46], [1.1, 2.81, 17.43], [3.62, 1.48, 34.1], [1.84, 2.51, 32.68], [3.62, 3.54, 31.28], [3.61, 1.48, 28.42], [1.83, 2.51, 27.01], [3.61, 3.53, 25.6], [3.71, 1.69, 21.98], [1.88, 2.56, 20.67], [3.29, 4.15, 18.62], [-1.73, 4.56, 34.1], [-3.51, 5.59, 32.68], [1.84, 0.45, 31.28], [-1.73, 4.56, 28.42], [-3.51, 5.59, 27.01], [1.83, 0.45, 25.6], [-1.82, 4.59, 22.39], [-4.01, 5.6, 22.0], [1.99, 0.75, 18.68], [0.06, 1.48, 34.1], [-1.73, 2.51, 32.68], [0.05, 3.54, 31.28], [0.05, 1.48, 28.42], [-1.73, 2.51, 27.01], [0.05, 3.53, 25.6], [-0.1, 1.69, 21.88], [-1.86, 2.92, 20.55], [0.12, 4.17, 19.48], [1.84, 4.56, 34.1], [0.06, 5.59, 32.68], [5.4, 0.45, 31.28], [1.83, 4.56, 28.42], [0.05, 5.59, 27.01], [5.39, 0.45, 25.6], [1.8, 3.81, 22.82], [0.44, 5.59, 22.07], [5.53, 1.24, 18.6]], "largest_force_eV_per_A": 0.077}, "notes_on_the_results": {"warnings": ["PtSe₂ has few states at its Fermi level, which its faces, strain or doping can therefore move, and it's calculated without spin–orbit coupling. On this k-mesh its slab shows a gap of 0.66 eV, within which that level is unsure, and the standard errors allow half of it.", "The joined cell has rearranged, moving an atom of Se in PtSe₂ by 1.5 Å, and another search could end elsewhere.", "The crystals have begun to react or mix, and the values include that. These atoms have lost at least half of their shortest bonds to their own crystal, and are bonded to the other: 2 Se of PtSe₂ (from Pt to W).", "The calculated cell of PtSe₂ differs in shape from its measured one by over 5%, so the fit and the strains may not be the real crystal's."]}, "run_times": ["structure search with the learned potential PET-MAD and D3 (68 atoms): 155 s on 16 vCPUs (AMD EPYC).", "r²SCAN+rVV10 relaxation of a slab in our DFT code, 7 runs (32 to 68 atoms): 59 to 991 s each on 16 vCPUs (AMD EPYC).", "r²SCAN+rVV10 single point of a slab in our DFT code, 2 runs (68 atoms): 177 to 178 s each on 60 vCPUs (AMD EPYC).", "r²SCAN+rVV10 single point of a slab in our DFT code, 3 runs (32 to 36 atoms): 77 to 158 s each on 16 vCPUs (AMD EPYC)."]}